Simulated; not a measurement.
{"series": "Loss of Cl from NCl2Z as a radical, in the gas", "what_changes": "the ligand Z, which stays", "about": "These values are gathered from the members' own records, and the series may have further members that aren't given here. A pair of members is compared in the methods that have both. The methods disagree on it if two put it in opposite orders, each by more than any stated margin, and it's otherwise too close to tell if one is within that margin. Signs are counted likewise. A percentage is null where the mean size is within the margin. Agreement between methods doesn't show that they're right.", "quantities": [{"quantity": "the reaction's enthalpy at 298 K, in kJ/mol", "methods_and_checks": ["Single points, in Gaussian bases, on PBE0-D3(BJ) structures, with shared vibrational and spin–orbit terms. CCSD(T) is in a triple-zeta basis, with MP2's correction to quadruple zeta. A member may never have been made. The check that follows covers only the members that are marked as within it. On 36 measured main-group bond enthalpies (nearly all to H, halogens or alkyls, and none of them to Ga or In), ωB97M-V is off by a mean of 10 kJ/mol (3.1%), and passes the marks that were set beforehand."], "members": [{"member": "NHCl2 (Z = H)", "ωB97M-V": 201.2, "PBE0-D3(BJ)": 193.9, "r²SCAN-D4": 186.6, "ωB97M(2)": 198.5, "CCSD(T)": 193.6}, {"member": "NFCl2 (Z = F)", "ωB97M-V": 151.1, "PBE0-D3(BJ)": 141.5, "r²SCAN-D4": 140.0, "ωB97M(2)": 148.8, "CCSD(T)": 147.2}, {"member": "NCl3 (Z = Cl)", "ωB97M-V": 146.8, "PBE0-D3(BJ)": 135.3, "r²SCAN-D4": 129.8, "ωB97M(2)": 146.4, "CCSD(T)": 143.5}], "agreement": {"margin": 4.0, "all methods": {"on_each_member's_sign": {"agree": 3, "disagree": 0}, "on_each_pair's_order": {"agree": 2, "disagree": 0, "too_close_to_tell": 1}}, "PBE0-D3(BJ) against ωB97M-V": {"on_each_member's_sign": {"agree": 3, "disagree": 0}, "on_each_pair's_order": {"agree": 3, "disagree": 0}, "mean_difference": -9.47, "mean_absolute_difference_as_percent_of_the_mean_size": 5.7, "mean_absolute_difference_in_changes_between_members_as_percent_of_their_mean_size": 7.7}, "r²SCAN-D4 against ωB97M-V": {"on_each_member's_sign": {"agree": 3, "disagree": 0}, "on_each_pair's_order": {"agree": 3, "disagree": 0}, "mean_difference": -14.2, "mean_absolute_difference_as_percent_of_the_mean_size": 8.6, "mean_absolute_difference_in_changes_between_members_as_percent_of_their_mean_size": 10.8}, "ωB97M(2) against ωB97M-V": {"on_each_member's_sign": {"agree": 3, "disagree": 0}, "on_each_pair's_order": {"agree": 2, "disagree": 0, "too_close_to_tell": 1}, "mean_difference": -1.8, "mean_absolute_difference_as_percent_of_the_mean_size": 1.1, "mean_absolute_difference_in_changes_between_members_as_percent_of_their_mean_size": 4.2}, "CCSD(T) against ωB97M-V": {"on_each_member's_sign": {"agree": 3, "disagree": 0}, "on_each_pair's_order": {"agree": 2, "disagree": 0, "too_close_to_tell": 1}, "mean_difference": -4.93, "mean_absolute_difference_as_percent_of_the_mean_size": 3.0, "mean_absolute_difference_in_changes_between_members_as_percent_of_their_mean_size": 7.9}}}, {"quantity": "the length of the bond that breaks, in Å", "methods_and_checks": ["Relaxed in PBE0-D3(BJ), in the DFT code. On 33 measured gas-phase bond lengths, PBE0-D3(BJ) is off by a mean of 0.009 Å (0.5%), and passes the marks that were set beforehand."], "members": [{"member": "NHCl2 (Z = H)", "PBE0-D3(BJ)": 1.735}, {"member": "NFCl2 (Z = F)", "PBE0-D3(BJ)": 1.744}, {"member": "NCl3 (Z = Cl)", "PBE0-D3(BJ)": 1.745}]}]}